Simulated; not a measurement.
{"formula": "RbLiRuO4", "space_group": "P6_3", "property": "relaxed structure and formation energy", "method": {"name": "r²SCAN", "program": "dft", "known_error": "On oxides and halides in our tests, it missed measured formation enthalpies by 0.07 eV per atom and volumes by 1% on average. Its competing phases and elements may have used any of our builds. Put on one zero, their energies agreed within 0.13 meV per atom in nine of ten, but about one magnetic run in fifty ended in another state."}, "notes": ["A learned potential took the relaxation's first steps, and DFT finished it. No distortion of lower symmetry was looked for, except any that an order of spins or orbitals brings, so the crystal may be unstable against one.", "The hull is built from a list of measured and predicted phases of these elements, in the same method. Most of those were relaxed by a learned potential and then loosely by DFT, which in a few left the potential's cell as it was.", "In our tests the cohesive energies of 22 transition metals missed by 0.4 eV per atom on average, and a compound carries its elements' errors in proportion.", "A label such as O1 counts that element's sites, in the structure's order.", "The formation energy is relative to bcc Rb, bcc Li, hcp Ru and O₂ molecules.", "Our list of phases has no other structure of this formula, so none was compared.", "The calculation leaves out spin–orbit coupling, which is strong on Ru, and can change or remove the moments, and with them the order and any gap.", "r²SCAN can choose the wrong magnetic order, or give one to a crystal that really has none."], "caution": "Some of these results are doubtful; see the notes after them.", "values": {"formation_energy_eV_per_atom": -1.492, "energy_above_hull_meV_per_atom": 54, "cohesive_energy_eV_per_atom": 4.35, "band_gap_eV": 1.35, "gap_is_direct": true, "least_direct_gap_eV": 1.35, "density_g_per_cm3": 3.48, "volume_Å3_per_atom": 17.57, "magnetic_order": "antiferromagnetic", "kind_of_order_is_decided_in_this_method": true, "net_moment_μB_per_formula_unit": 0.0, "dimensions_of_bonding": 3, "is_polar": true, "nearest_neighbours_Å": {"Ru–O": 1.77, "Li–O": 1.92, "Rb–O": 2.95}, "neighbours": {"Rb": "9 O (3 at 2.95, 3 at 3.16 and 3 at 3.17 Å)", "Li": "4 O (1 at 1.92 and 3 at 1.94 Å) [LiO₄ tetrahedron, angles 106 to 113°]", "Ru": "4 O at 1.77 Å [RuO₄ tetrahedron]", "O1": "1 Ru at 1.77 Å, 1 Li at 1.92 Å and 3 Rb at 3.17 Å", "O2": "1 Ru at 1.77 Å, 1 Li at 1.94 Å and 2 Rb at 2.95 and 3.16 Å"}, "shortest_distances_of_other_pairs_Å": {"Li–Ru": 3.33, "Rb–Li": 3.6, "Rb–Ru": 3.73}, "lowest_mixture_of_other_formulas": [{"formula": "Rb3Ru2O8", "space_group": "R-3m", "share_of_atoms": 0.619, "formation_energy_eV_per_atom": -1.386, "structure_is_from": "Alexandria"}, {"formula": "Li3RuO4", "space_group": "P2/c", "share_of_atoms": 0.381, "formation_energy_eV_per_atom": -1.808, "structure_is_from": "the Materials Project"}], "energy_above_that_mixture_meV_per_atom": 54}, "structure": {"cell": {"a": 5.476, "c": 9.474}, "sites": [["Rb", "2a", 0, 0, 0], ["Li", "2b", "1/3", "2/3", 0.1809], ["Ru", "2b", "1/3", "2/3", 0.7915], ["O", "2b", "1/3", "2/3", 0.9787], ["O", "6c", 0.0211, 0.363, 0.7358]], "relaxed_in": "r²SCAN", "before_relaxation": {"source": "a calculated one from the Open Quantum Materials Database", "space_group": "P6_3", "cell": {"a": 5.387, "c": 9.263}, "sites": [["Rb", "2a", 0, 0, 0], ["Li", "2b", "1/3", "2/3", 0.1907], ["Ru", "2b", "1/3", "2/3", 0.7937], ["O", "2b", "1/3", "2/3", 0.9876], ["O", "6c", 0.0163, 0.3461, 0.7387]]}}, "notes_on_the_results": {"notes": ["Through its 4 O, Li shares corners with 4 Ru. Through its 4 O, Ru shares corners with 4 Li. That count leaves out Rb.", "The band gap is direct, at L.", "Without a U, the gap in r²SCAN of a compound with moments on an open d shell can be several times too narrow."]}, "run_times": {"relaxation_and_ground_state": ["The learned potential PET-MAD, first guess at the structure, which DFT may not use (14 atoms): 14 s on 4 vCPUs (AMD EPYC).", "r²SCAN single point, 7 runs (14 atoms): from 8 s (75 k-points, light settings) to 34 s (144 k-points, spin-polarised, light settings) on 4 vCPUs (Intel Xeon), summing to 2.5 min.", "r²SCAN single point, 6 runs (spin-polarised): from 13 s (28 atoms, 50 k-points, light settings) to 48 s (28 atoms, 72 k-points, light settings) on 16 vCPUs (Intel Xeon), summing to 2.6 min.", "r²SCAN relaxation (14 atoms, 75 k-points, spin-polarised, 6 steps): 10 s on 16 vCPUs (Intel Xeon).", "r²SCAN single point with band energies, 2 runs (14 atoms, 196 k-points, spin-polarised): 39 s (bands at 73 k-points) and 40 s (bands at 33 k-points) on 16 vCPUs (Intel Xeon).", "Together these used 76 vCPU-minutes."]}}